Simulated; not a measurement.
{"film": "CuAl2", "face": "θ-CuAl₂(001)", "precursor": "Cu(dmap)2", "co_reactants": ["Al(CH3CH(CH2)CH3)3"], "abbreviations": {"CH3CH(CH2)CH3": "isobutyl, C4H9", "Hdmap": "1-dimethylamino-2-propanol, C5H13NO", "dmap": "1-dimethylamino-2-propoxide, C5H12NO"}, "about": "A calculated cycle of thermal atomic layer deposition (ALD), in growth on one face of the film itself, so it says nothing of nucleation on another material. Its values are calculated, and use a measurement only where they say so. The precursor and the process may never have been tried, and volatility wasn't calculated. * marks an adsorbed species, (g) a gas and (s) a solid. Formulas show which atoms are joined, and no multiple bonds.", "caveat": "In rev-vdW-DF2's tests of this slab with Cl, CO and an adatom, a finer k-mesh than the energies' moved an energy of adsorption by up to 0.07 eV (5.8%), a wider cell (where the site was the same) by 0.02 eV (1.8%), and more held layers by 0.10 eV (8.0%), where the percentages are of those energies' mean size. The film is taken to be this form of the crystal, though it may grow in another, or be amorphous.", "series": ["Thermal ALD on θ-CuAl₂(001) with Al(CH3CH(CH2)CH3)3, in which the metal's precursor changes", "Thermal ALD on θ-CuAl₂(001) from Cu(dmap)2, in which the co-reactant changes", "Thermal ALD from Cu(dmap)2 and Al(CH3CH(CH2)CH3)3, in which the film or its face changes"], "conditions": "Cu(dmap)2 at 10 Pa for 2 s, then Al(CH3CH(CH2)CH3)3 at 100 Pa for 10 s, each followed by 5 s in vacuum.", "method": {"slab": "The slab was cut from the crystal at rev-vdW-DF2's lattice (a = 6.044, c = 4.870 Å), and is 7.1 Å thick, with its lowest 55% of atoms held and Al outermost. In rev-vdW-DF2 it had the lowest surface energy of 29 endings of 9 low-index faces that aren't polar, each in its smallest cell, at chemical potentials midway between those of the film's equilibria with its two neighbouring solids.", "dft": "Plane-wave PAW DFT in our DFT code. Each adsorbed fragment and each step was calculated alone on a slab about 11 to 14 Å wide. Learned potentials proposed poses and paths, and rev-vdW-DF2 gave the structures and the adsorbates' harmonic vibrations. r²SCAN+rVV10, optB88-vdW and RPBE are single points on those. optB88-vdW is close kin to rev-vdW-DF2, so their agreement shows little. RPBE has no dispersion, and can leave a molecule unbound on those structures, which acts as a false barrier to its landing, so its kinetics means little for bulky precursors.", "network": "The steps were listed by rule: the loss of each ligand, the scissions of small fragments, chosen transfers of H and of ligands, and the ways to volatile products. A step outside that list may be faster. A metal complex or silane that any of our cycles doses is taken only in the pose in which it lands, even where a step makes it on the face. Some have a form that is lower by 0.2 to about 2 eV, so such a step can be far too slow. A larger ligand breaks down only by the one or two routes that a rough search with the learned potential PET-MAD found easiest, and takes H in one order. That choice matters: for one Ru precursor, adding other cycles' carbon fragments cut the growth 7 to 600 times, and the precursor's own deposition thousands of times. The co-reactant by itself runs on all this cycle's steps, which depend on the precursor's ligands, so its own deposit, and whether growth counts as self-limited, can differ greatly between cycles on one face.", "rates": "Harmonic transition-state theory, on the adsorbates' own modes less a saddle's lowest, with those under 50 cm⁻¹ raised to that, and ideal gases with their full entropy. There's no tunnelling, and equivalent paths count once. Diffusion and a molecule's landing in its adsorbed state are assumed to have no barrier. An atom joins or leaves a solid, with no barrier, as a bare adatom. On a flat face a lone one usually lies well above the solid, so the last ligand may leave more easily at a real step or island. A metal atom can also do so with one of the face's O, as at a kink, and in a further run with one halogen. Either can give etching, which may or may not be real. Where DFT's layers of a compound film's own elements, or of Al or Zn, gather into islands, atoms also pass straight between those and the solids, which can speed etching as well as growth, though a step's values are a lone adatom's. Other atoms first have to leave theirs.", "simulation": "Our own mean-field rate equations, with 15 sites a nm² and nothing fitted to measurements, ran from the clean face for up to 100 cycles. Residues can go on building up for thousands, so even a growth that isn't marked as still changing may later fall, or stop. By-products never return, one with a metal, Si or B but no C or H leaves no faster than its vapour pressure in that functional allows (where it isn't also a reactant, and the calculated solids and 100 Pa of O2 can make it up; RPBE's is often many powers of ten above the others', and can give false etching), and the face keeps its structure. In a cycle, residues stay on top and block the face, and a solid that their chemical potentials favour is only noted. The precursor was also run by itself, on the steps that all its cycles on this face share, and once more with its metal's carbides, nitrides, oxides and phosphides free to grow and one atomic layer of the film within reach. Any carbon of its own can also become graphite, with no barrier, in a third such run, and in no other. In those three its own O, and its N except on a nitride, are crowded as its other fragments are. No other solid has a surface of its own, so the model can miss the growth of an oxide that ends a real window. The cycles ended sooner only where they repeated exactly, or were very slow to integrate. Any others are marked as still changing if their deposit varied by over 5% plus 0.005 atoms a nm² in the last 30, unless they swing. A swing's mean can depend on the time steps. The metal and each calculated compound of the film's two elements can grow, with no barrier to nucleation or to mixing, though a bare metal atom reaches a compound only through its pure solid, and one atomic layer of the earlier film can react in each cycle, or in the whole of a reactant's run by itself. Many windows rest on that depth. Bare foreign adatoms that are under 1e-20 a site name no solid, unless the face also holds islands of them, or bare carbon chains.", "crowding": "A fragment's binding weakens as in DFT's layers of it, or of one with the same two or more atoms other than H, and steeply beyond the densest, which a small cell can make too sharp for a large ligand. Any other, and NH3, is raised by the layer's spreading pressure times its van der Waals footprint, and if it's volatile by at most its binding. Any attraction in DFT's layers is left out, unless single atoms gather into islands. A gas with a calculated vapour pressure counts as volatile above 1e-4 Pa, a sharp switch that can itself start or stop the growth. Only this cycle's own layers lend their curves, so another cycle on this face may crowd the same fragment differently. A molecule that may lie on top of the layer takes almost no room, so one that evaporates slowly can pile up past a layer. A metal complex's saddle is raised as its reactants are, and any other by the mean of its two sides. There are no hydrogen bonds between unlike species, so NH3 and H2O are hindered too much. In 5678 of our rev-vdW-DF2 calculations of a fragment or a saddle in a layer of another, made after this rule was chosen, the mean rise was 0.52 eV, and 0.80 eV by this rule, whose mean error was 0.50 eV (77% of the rises' mean size). 40% of those layers were of O, CO, Cl or F, and 75% on pure metals. A full layer can jam, since a step's products need their whole size in it, which can give a false lack of growth. Growth can be very sensitive to those sizes: making one residue 7% smaller cut one cycle's a hundredfold, and giving fragments that differ only in H their own sizes, in place of one, moved some onsets by over 200 K, in several functionals alike. The model also assumes that H crowds only H, that bare metal atoms crowd only each other, that a co-reactant's own O, N, halogen, Si, B, Al or Zn species crowd only each other (but for O beside a halide or oxide precursor), and that all the rest crowd each other. In DFT's layers those groups do crowd each other. The assumption stands in for a real layer's defects and for reactions on top of it, so the groups' amounts can add up to more than a real face holds. One further run has a single group. Where a layer was calculated in two cells, and its lone fragment binds more strongly in the wider one than in the narrower, that gain is left out, as is any smaller repulsion."}, "checks_against_measurements": ["This model missed our pass mark against published processes (70% of each outcome right, and temperatures within 50 K, better than guessing their median and 75% in order). So did an earlier version, whose cases guided its changes. It ran at its own doses, on flat faces, and is fitted to no case, but wasn't built blind to any. Growth counted, self-limited or not, at any temperature that the paper tried, unless one foreign solid stayed favoured. The figures are rev-vdW-DF2's. Its new cases are too few for a pass. Of 6 processes that grew the metal, it grew it in 3, but all of those are just old cases with one more dose. In 6 that grew an oxide or a nitride, it grew no metal, but nothing else either. For 7 precursors, its temperatures of decomposition were a mean 219 K from the published ones (42% of the absolute temperature; +162 K with its sign), or 120 K (23%; +40 K) if their carbon can become graphite, against 85 K for guessing their median. Many of the published ones are only upper bounds, and one is disputed. On the old cases, which are no test of the changes, it grew the metal in 19 of the 24 that did (RPBE in 4, and rev-vdW-DF2 in 2 if every adsorbate crowds every other), and wrongly in 3 of the 11 that didn't. It was off by 78 K (16%; +58 K) in 18 lowest reported temperatures of growth, against 47 K for guessing, and by 267 K (50%; +255 K) in 8 of decomposition, or 126 K (24%; +37 K) with graphite, against 86 K. Temperatures outside 50 to 650 °C count as those ends, and without graphite 9 of the 15 precursors didn't decompose below 650 °C. Most of the processes that grew the metal burn the ligands of Ru, Rh or Ir, and none confirms the model's growth from a chloride, or of a silicide or an aluminide.", "Against the tabulated enthalpies of 26 whole reactions of 12 precursors (halides, carbonyls and RuO₄), for each molecule of precursor, the mean absolute error was 1.57 eV (47% of the mean size) in rev-vdW-DF2, 1.59 (47%) in r²SCAN+rVV10, 1.94 (57%) in optB88-vdW and 1.76 (52%) in RPBE. Every one was too far uphill in every method, so the methods' spread doesn't show this error. VASP repeated three of them in all but RPBE, and was a further 0.05 to 0.36 eV uphill (2% to 13% of the error). In rev-vdW-DF2, 93 differences between them of over 0.3 eV (5.1 on average) were 15% off, and 95% had the right sign. So rev-vdW-DF2 missed our pass mark (0.5 eV and 15%). For 3 that burn two precursors' ligands, the mean absolute error was 5.53 eV (8.9% of the mean size) in rev-vdW-DF2, 4.46 (7.1%) in r²SCAN+rVV10, 5.67 (9.1%) in optB88-vdW and 4.88 (7.8%) in RPBE. So rev-vdW-DF2 missed our pass mark (the same).", "Against 15 barriers of small molecules on Ru, Rh, Ir and NiAl, derived from measurements (three are those of functionals that match molecular beams, one of them RPBE), the mean absolute error was 0.41 eV (46% of the mean size) in rev-vdW-DF2, 0.50 (55%) in r²SCAN+rVV10, 0.35 (39%) in optB88-vdW and 0.16 (18%) in RPBE. On average rev-vdW-DF2 put the 7 from the gas 0.56 eV (77%) too low, the 5 splittings on the surface 0.29 eV (31%) too low and the 3 recombinations 0.28 eV (22%) too high. In rev-vdW-DF2, 29 differences between them of over 0.2 eV (0.87 on average) were 58% off, and 86% had the right sign. So rev-vdW-DF2 missed our pass mark (0.2 eV and 25%, with differences under 50% off and 85% right in sign). RPBE met it. Trends between faces are barely tested. No measured case had a halogen, a precursor or a large ligand, or was on Mo or a silicide.", "Against 9 binding energies of H, O and small molecules on Ru, Rh and Ir, derived from measurements, the mean absolute error was 0.33 eV (29% of the mean size) in rev-vdW-DF2, 0.49 (43%) in r²SCAN+rVV10, 0.33 (29%) in optB88-vdW and 0.29 (25%) in RPBE. In rev-vdW-DF2, all of them were too strong. RPBE's error is mostly that of NH₃ and two alkanes, which it binds too weakly or not at all. In rev-vdW-DF2, 7 differences between them of over 0.2 eV (0.61 on average) were 25% off, and 100% had the right sign. So rev-vdW-DF2 missed our pass mark (0.2 eV and 25%, with differences under 50% off and 85% right in sign). Trends between faces are barely tested. No measured case had a halogen, a precursor or a large ligand, or was on Mo or a compound."], "this_network": {"fragments": 97, "steps": {"with a saddle": 148, "with no saddle on their lowest proposed path": 1, "dropped, since a fragment of theirs falls apart by itself": 1}, "layers": 20}, "how_steps_are_given": "Each functional's list is the reaction energy and the barrier (electronic, in eV), and log10 of the rate constant per second at 200, 300 and 400 °C. All are for the bare face, and count from reactants that lie apart, so crowding changes them. A rate is the constant times each reactant's coverage, and a landing's is for one site at its dose's pressure. The bonds and the prefactor are rev-vdW-DF2's, and the prefactor goes with the electronic barrier at 300 °C. The lists of fastest steps rank only scissions, chosen transfers and desorption, and not additions or most other reverse steps, which may be faster.", "cycle": {"simulation": "rev-vdW-DF2's at 400 °C", "outcome": "no growth of CuAl2, with solid C favoured; the co-reactant by itself, from the clean face, goes on depositing its own metal", "route": "A closed route for one unit of film, which doesn't run at any useful rate. It's pieced together from the commonest steps in any of that simulation's cycles, with a preference for taking up a co-reactant and for ordinary by-products.", "net": {"reaction": "Cu(dmap)2(g) + 2 Al(CH3CH(CH2)CH3)3(g) → CuAl2(s) + Hdmap(g) + CH3N(CH3)CH2C(CH3)O(g) + 6 CH3C(CH2)CH3(g) + 3 H2(g)", "electronic energy, and free energy at 200, 300 and 400 °C with each gas at 1 bar, in eV": {"rev-vdW-DF2": [3.06, -3.82, -5.06, -6.3], "r²SCAN+rVV10": [3.86, -3.02, -4.26, -5.5], "optB88-vdW": [3.48, -3.4, -4.64, -5.88], "RPBE": [1.2, -5.68, -6.92, -8.16]}, "agreement": "The functionals agree on the sign at 300 °C, where they differ by up to 2.66 eV, or 51% of its mean size.", "by_other_methods": {"about": "Enthalpy at 298 K, partly from measurement. The gases and the solid's free atoms are in each method, in Gaussians, with rev-vdW-DF2's vibrations. The atoms condense by their elements' measured enthalpies of sublimation (CRC Handbook, 2000), and a compound forms from its elements in rev-vdW-DF2. It has no spin–orbit coupling, whose lowering of a heavy atom would put deposition further downhill. No rate or simulation uses it. Against the tabulated enthalpies of 12 reductions of gaseous halides and oxides by H₂, the mean absolute error was 0.46 eV (20% of the mean size) in ωB97M-V, 0.55 (23%) in ωB97M(2) and 0.35 (15%) in CCSD(T). So ωB97M-V missed our pass mark (0.5 eV and 15%). On the 26 reactions by which the slabs' methods were checked, the mean absolute error was 0.72 eV (21% of the mean size) in ωB97M-V, 0.85 (25%) in ωB97M(2) and 0.32 (9.4%) in CCSD(T). On the 3 that burn ligands, the mean absolute error was 1.68 eV (2.7% of the mean size) in ωB97M-V, 1.68 (2.7%) in ωB97M(2) and 0.32 (2.1%) in CCSD(T) (on the 1 that gave a value). No scored case had Rh or Ir.", "enthalpy_at_25_°C_eV": {"ωB97M-V": 3.23, "ωB97M(2)": 3.2}}}, "doses": [{"dose": "Cu(dmap)2", "sum": "2/7 CuAl2(s) + Cu(dmap)2(g) → 1/7 Cu9Al4(s) + Hdmap(g) + CH3N(CH3)CH2C(CH3)O(g)", "steps": [{"step": "Cu(dmap)2(g) → Cu(dmap)2*", "rev-vdW-DF2": [-4.84, 0.0, 3.7, 3.7, 3.6], "r²SCAN+rVV10": [-5.05, 0.0, 3.7, 3.7, 3.6], "optB88-vdW": [-5.02, 0.0, 3.7, 3.7, 3.6], "RPBE": [-2.65, 0.0, 3.7, 3.7, 3.6]}, {"step": "Cu(dmap)2* → Cu(dmap)* + dmap*", "rev-vdW-DF2": [-0.98, 0.18, 10.7, 11.0, 11.2], "r²SCAN+rVV10": [-1.18, 10.1, 10.5, 10.8], "optB88-vdW": [-0.94, 0.15, 11.0, 11.3, 11.5], "RPBE": [-1.08, 0.06, 12.0, 12.1, 12.2], "bonds_at_the_saddle": "Cu–O 3.23 Å", "log10_prefactor": 12.6}, {"step": "Cu(dmap)* → Cu* + dmap*", "rev-vdW-DF2": [-0.16, 0.44, 8.3, 9.0, 9.6], "r²SCAN+rVV10": [-0.23, 0.41, 8.6, 9.3, 9.8], "optB88-vdW": [-0.22, 0.37, 9.0, 9.6, 10.1], "RPBE": [-0.05, 0.42, 8.4, 9.2, 9.7], "bonds_at_the_saddle": "Cu–N 3.15 Å", "log10_prefactor": 12.9}, {"step": "dmap* → CH3N(CH3)CH2C(CH3)O* + H*", "rev-vdW-DF2": [0.34, 1.79, -4.1, -1.1, 1.0], "r²SCAN+rVV10": [0.48, 1.96, -5.9, -2.6, -0.2], "optB88-vdW": [0.25, 1.78, -4.0, -1.0, 1.1], "RPBE": [0.44, 1.78, -4.0, -1.0, 1.1], "bonds_at_the_saddle": "C–H 2.15 Å", "log10_prefactor": 14.6}, {"step": "dmap* + H* → Hdmap*", "rev-vdW-DF2": [1.27, 1.5, -2.8, -0.1, 1.8], "r²SCAN+rVV10": [1.42, 1.68, -4.7, -1.6, 0.5], "optB88-vdW": [1.41, 1.63, -4.2, -1.2, 0.9], "RPBE": [1.08, 1.38, -1.5, 1.0, 2.7], "bonds_at_the_saddle": "O–H 1.31 Å", "log10_prefactor": 13.1}, {"step": "Hdmap* → Hdmap(g)", "rev-vdW-DF2": [1.26, 1.26, 6.0, 8.2, 9.7], "r²SCAN+rVV10": [1.4, 1.4, 4.5, 6.9, 8.6], "optB88-vdW": [1.34, 1.34, 5.1, 7.4, 9.1], "RPBE": [0.09, 0.09, 13.0, 13.1, 13.1], "log10_prefactor": 19.2}, {"step": "CH3N(CH3)CH2C(CH3)O* → CH3N(CH3)CH2C(CH3)O(g)", "rev-vdW-DF2": [2.92, 2.92, -9.8, -4.6, -0.9], "r²SCAN+rVV10": [3.22, 3.22, -13.0, -7.2, -3.2], "optB88-vdW": [3.08, 3.08, -11.5, -6.0, -2.1], "RPBE": [1.4, 1.4, 6.3, 8.8, 10.4], "log10_prefactor": 21.1}, {"step": "Cu* → Cu(s)", "reaction_energy_eV": {"rev-vdW-DF2": -0.4, "r²SCAN+rVV10": -0.4, "optB88-vdW": -0.36, "RPBE": -0.32}}, {"step": "9/14 CuAl2(s) → 1/14 Cu9Al4(s) + Al*", "times": "4/9", "reaction_energy_eV": {"rev-vdW-DF2": 0.19, "r²SCAN+rVV10": 0.25, "optB88-vdW": 0.14, "RPBE": 0.15}}, {"step": "3 Cu(s) + Al* → Cu3Al(s)", "times": "1/3", "reaction_energy_eV": {"rev-vdW-DF2": -0.82, "r²SCAN+rVV10": -0.97, "optB88-vdW": -0.73, "RPBE": -0.79}}, {"step": "3 Cu3Al(s) + Al* → Cu9Al4(s)", "times": "1/9", "reaction_energy_eV": {"rev-vdW-DF2": -0.55, "r²SCAN+rVV10": -0.71, "optB88-vdW": -0.48, "RPBE": -0.52}}]}, {"dose": "Al(CH3CH(CH2)CH3)3", "sum": "1/7 Cu9Al4(s) + 2 Al(CH3CH(CH2)CH3)3(g) → 9/7 CuAl2(s) + 6 CH3C(CH2)CH3(g) + 3 H2(g)", "steps": [{"step": "Al(CH3CH(CH2)CH3)3(g) → Al(CH3CH(CH2)CH3)3*", "times": "2", "rev-vdW-DF2": [-1.32, 0.0, 4.8, 4.7, 4.7], "r²SCAN+rVV10": [-1.38, 0.0, 4.8, 4.7, 4.7], "optB88-vdW": [-1.46, 0.0, 4.8, 4.7, 4.7], "RPBE": [0.31, 0.31, -4.7, -4.0, -3.4]}, {"step": "Al(CH3CH(CH2)CH3)3* → Al(CH3CH(CH2)CH3)2* + CH3CH(CH2)CH3*", "times": "2", "note": "Its lowest proposed path had no saddle. Any further barrier is the height of a pose on that path over the lowest one.", "rev-vdW-DF2": [-0.23, 9.6, 10.0, 10.3], "r²SCAN+rVV10": [-0.08, 0.19, 10.0, 10.4, 10.6], "optB88-vdW": [-0.27, 0.32, 8.7, 9.2, 9.6], "RPBE": [-0.52, 0.48, 7.0, 7.9, 8.5], "log10_prefactor": 12.1}, {"step": "Al(CH3CH(CH2)CH3)2* → Al(CH3CH(CH2)CH3)* + CH3CH(CH2)CH3*", "times": "2", "rev-vdW-DF2": [-0.12, 0.18, 10.3, 10.7, 10.9], "r²SCAN+rVV10": [-0.23, 0.08, 11.3, 11.5, 11.6], "optB88-vdW": [-0.02, 0.28, 9.3, 9.8, 10.2], "RPBE": [-0.29, 0.18, 10.3, 10.6, 10.9], "bonds_at_the_saddle": "Al–C 2.84 Å", "log10_prefactor": 12.2}, {"step": "Al(CH3CH(CH2)CH3)* → Al* + CH3CH(CH2)CH3*", "times": "2", "rev-vdW-DF2": [-0.18, 0.36, 8.5, 9.2, 9.6], "r²SCAN+rVV10": [-0.03, 0.47, 7.3, 8.2, 8.8], "optB88-vdW": [-0.22, 0.37, 8.5, 9.1, 9.6], "RPBE": [-0.14, 0.5, 7.0, 7.9, 8.6], "bonds_at_the_saddle": "Al–C 2.35 Å", "log10_prefactor": 12.4}, {"step": "CH3CH(CH2)CH3* → CH3C(CH2)CH3* + H*", "times": "6", "rev-vdW-DF2": [0.27, 0.9, 4.7, 6.2, 7.2], "r²SCAN+rVV10": [0.19, 0.96, 4.0, 5.6, 6.7], "optB88-vdW": [0.22, 0.9, 4.7, 6.2, 7.2], "RPBE": [0.54, 1.03, 3.3, 5.0, 6.2], "bonds_at_the_saddle": "C–H 1.97 Å", "log10_prefactor": 14.1}, {"step": "CH3C(CH2)CH3* → CH3C(CH2)CH3(g)", "times": "6", "rev-vdW-DF2": [0.97, 0.97, 7.5, 9.2, 10.4], "r²SCAN+rVV10": [1.15, 1.15, 5.6, 7.7, 9.1], "optB88-vdW": [1.04, 1.04, 6.8, 8.6, 9.9], "RPBE": [0.12, 0.12, 13.0, 13.1, 13.1], "log10_prefactor": 17.8}, {"step": "1/14 Cu9Al4(s) + Al* → 9/14 CuAl2(s)", "times": "2", "reaction_energy_eV": {"rev-vdW-DF2": -0.19, "r²SCAN+rVV10": -0.25, "optB88-vdW": -0.14, "RPBE": -0.15}}, {"step": "2 H* → H2*", "times": "3", "rev-vdW-DF2": [0.13, 0.76, 5.3, 6.6, 7.6], "r²SCAN+rVV10": [0.1, 0.66, 6.5, 7.6, 8.4], "optB88-vdW": [0.22, 0.9, 3.9, 5.5, 6.6], "RPBE": [0.07, 0.81, 4.8, 6.2, 7.2], "bonds_at_the_saddle": "H–H 1.10 Å", "log10_prefactor": 13.3}, {"step": "H2* → H2(g)", "times": "3", "rev-vdW-DF2": [0.05, 0.05, 11.3, 11.2, 11.2], "r²SCAN+rVV10": [0.05, 0.05, 11.3, 11.3, 11.2], "optB88-vdW": [0.06, 0.06, 11.2, 11.1, 11.1], "RPBE": [-0.01, 0.0, 12.0, 11.8, 11.6], "log10_prefactor": 11.7}]}]}, "competing_reactions": {"fastest_steps_of_each_reactant_and_ligand": {"Cu(dmap)2*": [{"step": "Cu(dmap)2* → Cu(dmap)* + dmap*", "values": "as above"}, {"step": "Cu(dmap)2* → Cu(CH3N(CH3)CH2C(CH3)O)(dmap)* + H*", "rev-vdW-DF2": [0.27, 1.51, 0.1, 2.6, 4.3], "r²SCAN+rVV10": [0.46, 1.81, -3.1, -0.1, 2.0], "optB88-vdW": [0.16, 1.43, 0.9, 3.2, 4.9], "RPBE": [0.36, 1.34, 1.8, 4.0, 5.5], "bonds_at_the_saddle": "C–H 1.97 Å", "log10_prefactor": 15.8}, {"step": "Cu(dmap)2* + H* → Cu(dmap)* + Hdmap*", "rev-vdW-DF2": [0.29, -0.3, 2.1, 3.7], "r²SCAN+rVV10": [1.25, 0.0, 2.3, 3.9], "optB88-vdW": [0.46, 1.43, -1.9, 0.7, 2.6], "RPBE": [0.0, 1.27, -0.1, 2.2, 3.8], "bonds_at_the_saddle": "Cu–O 2.75 Å, O–H 1.23 Å", "log10_prefactor": 13.3}, {"step": "Cu(dmap)2* → Cu(dmap)2(g)", "rev-vdW-DF2": [4.84, 4.84, -31.0, -22.2, -16.0], "r²SCAN+rVV10": [5.05, 5.05, -33.2, -24.0, -17.6], "optB88-vdW": [5.02, 5.02, -32.8, -23.7, -17.3], "RPBE": [2.65, 2.65, -7.6, -2.9, 0.4], "log10_prefactor": 20.4}], "Al(CH3CH(CH2)CH3)3*": [{"step": "Al(CH3CH(CH2)CH3)3* → Al(CH3CH(CH2)CH3)2* + CH3CH(CH2)CH3*", "values": "as above"}, {"step": "Al(CH3CH(CH2)CH3)3* → Al(CH3CH(CH2)CH3)3(g)", "rev-vdW-DF2": [1.32, 1.32, 5.2, 7.5, 9.1], "r²SCAN+rVV10": [1.38, 1.38, 4.5, 6.9, 8.6], "optB88-vdW": [1.46, 1.46, 3.7, 6.3, 8.0], "RPBE": [-0.31, 0.0, 13.0, 13.1, 13.1], "log10_prefactor": 19.1}], "dmap*": [{"step": "dmap* → CH3CHCH2N(CH3)CH3* + O*", "rev-vdW-DF2": [-1.3, 1.02, 3.7, 5.5, 6.7], "r²SCAN+rVV10": [-1.19, 1.15, 2.4, 4.4, 5.8], "optB88-vdW": [-1.41, 0.94, 4.5, 6.2, 7.3], "RPBE": [-1.37, 1.02, 3.8, 5.5, 6.8], "bonds_at_the_saddle": "C–O 2.05 Å", "log10_prefactor": 14.4}, {"step": "dmap* → CH3N(CH3)CH2CH(CH2)O* + H*", "rev-vdW-DF2": [0.26, 1.63, -2.4, 0.3, 2.2], "r²SCAN+rVV10": [0.37, 1.64, -2.5, 0.2, 2.1], "optB88-vdW": [0.15, 1.68, -2.9, -0.1, 1.9], "RPBE": [0.32, 1.72, -3.4, -0.5, 1.5], "bonds_at_the_saddle": "C–H 1.62 Å", "log10_prefactor": 14.6}, {"step": "dmap* → CH3N(CH3)CH2C(CH3)O* + H*", "values": "as above"}], "CH3CH(CH2)CH3*": [{"step": "CH3CH(CH2)CH3* → CH3C(CH2)CH3* + H*", "values": "as above"}]}, "the_precursor_alone": {"about": "One dose and purge of the precursor on the clean face at 400 °C, in rev-vdW-DF2's simulation.", "gases_given_off_less_taken_up_per_nm2": {"Cu(dmap)2(g)": -9.0, "CH3CHCH2(g)": 9.0, "CH3NCH2(g)": 8.7, "H2(g)": 6.9, "CH3CHCHN(CH3)CH3(g)": 4.6, "Hdmap(g)": 1.0, "CH3N(CH3)CH2CHCH2(g)": 0.54}, "left_on_each_nm2": {"O*": 14, "Al(dmap)*": 2.5, "Al*": 0.58, "Cu*": 0.22, "N*": 0.07}, "one_of_its_routes": "11/7 CuAl2(s) + Cu(dmap)2(g) → 2/7 Cu9Al4(s) + 2 Al(dmap)*", "steps": [{"step": "Cu(dmap)2(g) → Cu(dmap)2*", "values": "as above"}, {"step": "Cu(dmap)2* → Cu(dmap)* + dmap*", "values": "as above"}, {"step": "Cu(dmap)* → Cu* + dmap*", "values": "as above"}, {"step": "Cu* → Cu(s)", "values": "as above"}, {"step": "9/14 CuAl2(s) → 1/14 Cu9Al4(s) + Al*", "times": "1.062", "values": "as above"}, {"step": "Al* + dmap* → Al(dmap)*", "times": "2", "note": "Its top is the highest of several saddles.", "rev-vdW-DF2": [0.23, -0.7, 1.7, 3.4], "r²SCAN+rVV10": [0.33, 1.41, -2.1, 0.5, 2.4], "optB88-vdW": [1.3, -0.9, 1.5, 3.2], "RPBE": [0.02, 1.14, 0.8, 2.9, 4.4], "bonds_at_the_saddle": "Al–N 2.15 Å", "log10_prefactor": 12.9}, {"step": "9/4 Cu(s) + Al* → 1/4 Cu9Al4(s)", "times": "4/9", "reaction_energy_eV": {"rev-vdW-DF2": -0.75, "r²SCAN+rVV10": -0.91, "optB88-vdW": -0.67, "RPBE": -0.72}}, {"step": "2 CuAl2(s) → Cu2Al3(s) + Al*", "times": "4/9", "reaction_energy_eV": {"rev-vdW-DF2": 0.22, "r²SCAN+rVV10": 0.17, "optB88-vdW": 0.11, "RPBE": 0.2}}, {"step": "9/19 Cu2Al3(s) → 2/19 Cu9Al4(s) + Al*", "times": "0.9383", "reaction_energy_eV": {"rev-vdW-DF2": 0.17, "r²SCAN+rVV10": 0.29, "optB88-vdW": 0.15, "RPBE": 0.12}}]}, "by_thermodynamics": {"about": "Each reactant's most favourable overall reaction by itself or with the film, whatever its rate, among the calculated solids and this network's gases, by rev-vdW-DF2's free energy at 300 °C.", "Cu(dmap)2": {"reaction": "53/3 CuAl2(s) + Cu(dmap)2(g) → 2/3 Al2O3(s) + 10/3 Al4C3(s) + 56/3 CuAl(s) + 2 AlN(s) + 12 H2(g)", "electronic energy, and free energy at 200, 300 and 400 °C with each gas at 1 bar, in eV": {"rev-vdW-DF2": [-14.65, -22.4, -23.42, -24.47], "r²SCAN+rVV10": [-16.7, -24.45, -25.47, -26.52], "optB88-vdW": [-17.44, -25.18, -26.21, -27.25], "RPBE": [-9.52, -17.27, -18.29, -19.34]}, "agreement": "The functionals agree on the sign at 300 °C, where they differ by up to 7.92 eV, or 34% of its mean size."}, "Al(CH3CH(CH2)CH3)3": {"reaction": "15 CuAl2(s) + Al(CH3CH(CH2)CH3)3(g) → 4 Al4C3(s) + 15 CuAl(s) + 27/2 H2(g)", "electronic energy, and free energy at 200, 300 and 400 °C with each gas at 1 bar, in eV": {"rev-vdW-DF2": [-0.11, -8.96, -10.18, -11.41], "r²SCAN+rVV10": [-1.22, -10.07, -11.29, -12.53], "optB88-vdW": [-2.21, -11.07, -12.28, -13.52], "RPBE": [4.14, -4.71, -5.93, -7.16]}, "agreement": "The functionals agree on the sign at 300 °C, where they differ by up to 6.35 eV, or 64% of its mean size."}}, "decomposition_in_the_gas": {"method": "Single points in Gaussian bases in our DFT code, on PBE0-D3(BJ) structures, for the single steps that a search with the learned potential OrbMol-v2 found likeliest. Saddles have transition-state theory's rates, and bonds that break without one a ceiling, from rejoining at every collision. The rates are for 10 Pa of the vapour in 100 Pa of N2, and are forward ones alone, so less is lost where the products rejoin. Surfaces, chains and routes of several steps aren't counted, and can be far faster. Against 5 measured rates of silanes' and aluminium alkyls' eliminations at high pressure, the rates were off by a mean factor of 18.1 in ωB97M-V, 19.8 in PBE0-D3(BJ) and 86.0 in r²SCAN-D4. As free-energy barriers, in ωB97M-V, 8 differences between them of over 0.2 eV (0.68 on average) were 29% off, and 100% had the right sign. So ωB97M-V missed our pass mark (tenfold, with differences under 50% off and 85% right in sign). No transition metal's rate was checked, nor the slowing at low pressure. These rates aren't in the simulation.", "Cu(dmap)2": {"fastest_at_400_°C": "Cu(dmap)2 → CuH(dmap) + CH3N(CH3)CH2C(CH3)O", "log10 of the calculated channels' forward rate per second at 200, 300 and 400 °C": {"ωB97M-V": [-3.4, -0.4, 1.7], "PBE0-D3(BJ)": [-2.5, 0.4, 2.4], "r²SCAN-D4": [-1.3, 1.3, 3.2], "ωB97M(2)": [-3.2, -0.2, 1.9]}}, "Al(CH3CH(CH2)CH3)3": {"fastest_at_400_°C": "Al(CH3CH(CH2)CH3)3 → AlH(CH3CH(CH2)CH3)2 + CH3C(CH2)CH3", "doubts": ["Some of these results are doubtful; see the notes after them."], "log10 of the calculated channels' forward rate per second at 200, 300 and 400 °C": {"ωB97M-V": [1.4, 3.6, 5.1], "PBE0-D3(BJ)": [2.2, 4.3, 5.7], "r²SCAN-D4": [3.6, 5.4, 6.4], "ωB97M(2)": [1.1, 3.3, 4.9], "CCSD(T)": [1.1, 3.3, 4.9]}, "notes_on_the_results": {"doubts": ["This molecule is one of the check's. At 140 °C and high pressure, ωB97M-V's rate for single molecules is 280 times too fast."]}}}}, "simulated_growth": {"about": "Simulated every 25 °C. Growth is the metal's atoms a nm² in the last cycle, and counts from 0.15. It's unlimited, as in chemical vapour deposition, if it's over 30 or if a dose of the precursor by itself still deposits over a quarter as much after 200 to 1,900 s of it, on the shared steps, which lack any traps or routes that this cycle's add. That deposit may then still be changing, by tenfold or more. What one reactant deposits otherwise is named at about that share, and etching is a net loss of the metal. Such rates assume an endless supply of gas. Self-limited growth needn't be saturated, since the cycle may clear the residues that stop a reactant by itself. A window is where growth is self-limited, the metal's share of the deposit is within 9 at.% of the film's, the precursor doesn't go on depositing with its residues, and no foreign solid is named. One is named only if it's favoured at the end of every dose (in unlimited growth, of the precursor's), among the elements and the incomplete set of compounds, nearly all binary, that were calculated. The face also has to hold over one atom a nm² of each of its foreign elements, even if only in whole ligands, so a solid may be favoured within a window too. Of several, the one that gains most for each of its atoms is named, though another may be more stable. All four functionals put every checked deposition from a halide, a carbonyl or RuO4 too far uphill, by about half of its enthalpy's mean size, so a lack of growth, or etching, may be false even where they agree.", "doubt": "As the precursor lands, a ligand already lets go of much of its hold on the metal, so its binding includes that, and its first barriers aren't those of the whole molecule. Whether a search finds such a form is partly chance, and can make similar precursors' binding differ by over 2 eV. The precursor's carbon has no sink in the model's main runs, so any that stays shuts the face, and limits the growth by assumption. A lack of deposition by the precursor alone, or a window's upper end, is therefore no sign that it's stable. In the other limit, if its carbon can also become graphite with no barrier, which may be too easy, the precursor alone still stops up to 650 °C in rev-vdW-DF2. Other residues, or fragments that don't reach bare C, can still shut the face, so that is no sign of stability either. Near or below the simulated amounts of Cu*, dmap* and O*, DFT's layers rebuild the face or react, so their saturation is unsure, and a real face may go on reacting.", "rev-vdW-DF2": {"outcomes": {"50 to 150 °C": "no growth of CuAl2, with solid Al2O3 favoured; the co-reactant by itself, from the clean face, goes on depositing its own metal", "175 °C": "no growth of CuAl2, with solid C favoured; the co-reactant by itself, from the clean face, goes on depositing its own metal", "200 °C": "no growth of CuAl2, with solid AlN favoured; the co-reactant by itself, from the clean face, goes on depositing its own metal", "225 to 475 °C": "no growth of CuAl2, with solid C favoured; the co-reactant by itself, from the clean face, goes on depositing its own metal", "500 to 650 °C": "no growth of CuAl2, with solid AlN favoured; the co-reactant by itself, from the clean face, goes on depositing its own metal"}, "°C": [100, 150, 200, 250, 300, 350, 400], "Cu in a cycle": [0, 0.026, 0.0078, 0, 0, 0, 0], "Al in a cycle": [0, 0, 0.014, 0, 0, 0, 0], "Cu from the precursor alone, with no sink for its carbon": [0, 0.007, 0.014, 0, 0, 0, 0], "Cu from the precursor alone, if its residues can form solids, and its carbon graphite, with no barrier": [0, 0.007, 0.014, 0, 0, 0, 0], "atoms from Al(CH3CH(CH2)CH3)3 alone, in one dose after a long exposure of the clean face": [3500, 58000, 550000, 3400000, 7800000, 7400000, 6700000], "still_changing_in_the_last_cycle": "150 to 225 °C", "earlier_cycles_that_did_grow_where_the_last_doesn't,_if_ten_or_more": {"200 °C": 10, "225 °C": 11}, "C left in broken ligands by its first dose": [0, 5.3, 3.6, 0, 0, 0.0098, 0.013], "at_400_°C_where_the_cycles_give_no_growth": {"left_on_each_nm2": {"O*": 16, "Al(dmap)*": 2.5, "Cu*": 0.31, "Al*": 0.27}, "most_limiting_step": "dmap* → CH3N(CH3)CH2C(CH3)O* + H*, in the dose and purge of Al(CH3CH(CH2)CH3)3. Its barrier on the bare face is 1.79 eV. Made ten times faster both ways, it raises the growth a few cycles later from 1.7e-05 to 3.4e-05, the most of 1 tried that pile up no residue. Over the last 20 of 200 more cycles the mean growth is 1.6e-05 with that haste, and 7e-06 without."}}, "r²SCAN+rVV10": {"outcomes": {"50 to 200 °C": "no growth of CuAl2, with solid Al2O3 favoured; the co-reactant by itself, from the clean face, goes on depositing its own metal", "225 to 275 °C": "no growth of CuAl2, with solid AlN favoured; the co-reactant by itself, from the clean face, goes on depositing its own metal", "300 to 350 °C": "no growth of CuAl2, with solid Al2O3 favoured; the co-reactant by itself, from the clean face, goes on depositing its own metal", "375 to 500 °C": "no growth of CuAl2, with solid C favoured; the co-reactant by itself, from the clean face, goes on depositing its own metal", "525 to 650 °C": "no growth of CuAl2, with solid AlN favoured; the co-reactant by itself, from the clean face, goes on depositing its own metal"}, "°C": [100, 150, 200, 250, 300, 350, 400], "Cu in a cycle": [0, 0.01, 0, 0, 0, 0, 0], "Al in a cycle": [0, 0, 0, 0, 0, 0, 0], "Cu from the precursor alone, with no sink for its carbon": [0, 0.0062, 0.023, 0, 0, 0, 0], "Cu from the precursor alone, if its residues can form solids, and its carbon graphite, with no barrier": [0, 0.0062, 0.023, 0, 0, 0, 0], "atoms from Al(CH3CH(CH2)CH3)3 alone, in one dose after a long exposure of the clean face": [590, 12000, 28000, 150000, 840000, 3200000, 6400000], "still_changing_in_the_last_cycle": "175 °C", "earlier_cycles_that_did_grow_where_the_last_doesn't,_if_ten_or_more": {"200 °C": 10, "225 °C": 10}, "C left in broken ligands by its first dose": [0, 1.6, 5.6, 3.5, 0, 0, 0], "at_400_°C_where_the_cycles_give_no_growth": {"left_on_each_nm2": {"O*": 16, "Al(dmap)*": 2.5, "Al*": 0.26, "Cu*": 0.057}, "most_limiting_step": "None was found within a few cycles, but making dmap* → CH3N(CH3)CH2C(CH3)O* + H* ten times faster both ways helps later. Over the last 20 of 200 more cycles the mean growth is 4e-06 with that haste, and 2.5e-06 without. No other step was followed so long."}}, "optB88-vdW": {"outcomes": {"50 to 125 °C": "no growth of CuAl2, with solid Al2O3 favoured; the co-reactant by itself, from the clean face, goes on depositing its own metal", "150 °C": "no growth of CuAl2, with solid AlN favoured; the co-reactant by itself, from the clean face, goes on depositing its own metal", "175 to 500 °C": "no growth of CuAl2, with solid C favoured; the co-reactant by itself, from the clean face, goes on depositing its own metal", "525 to 650 °C": "no growth of CuAl2, with solid AlN favoured; the co-reactant by itself, from the clean face, goes on depositing its own metal"}, "°C": [100, 150, 200, 250, 300, 350, 400], "Cu in a cycle": [0, 0.028, 0.0053, 0, 0, 0, 0], "Al in a cycle": [0, 0, 0, 0, 0, 0, 0], "Cu from the precursor alone, with no sink for its carbon": [0, 0.025, 0.01, 0, 0, 0, 0], "Cu from the precursor alone, if its residues can form solids, and its carbon graphite, with no barrier": [0, 0.025, 0.01, 0, 0, 0, 0], "atoms from Al(CH3CH(CH2)CH3)3 alone, in one dose after a long exposure of the clean face": [1800, 32000, 320000, 2100000, 7800000, 7400000, 7000000], "earlier_cycles_that_did_grow_where_the_last_doesn't,_if_ten_or_more": {"175 °C": 12}, "C left in broken ligands by its first dose": [0, 0, 3.3, 0, 0, 0.044, 0.02], "at_400_°C_where_the_cycles_give_no_growth": {"left_on_each_nm2": {"O*": 16, "Al(dmap)*": 2.5, "Al*": 0.51, "Cu*": 0.49}, "most_limiting_step": "dmap* → CH3N(CH3)CH2C(CH3)O* + H*, in the dose and purge of Al(CH3CH(CH2)CH3)3. Its barrier on the bare face is 1.78 eV. Made ten times faster both ways, it raises the growth a few cycles later from 7.1e-06 to 1.3e-05, the most of 2 tried that pile up no residue. Over the last 20 of 200 more cycles the mean growth is 1.1e-05 with that haste, and 6.9e-06 without."}}, "RPBE": {"outcomes": {"50 to 250 °C": "no growth of CuAl2, with solid Al2O3 favoured", "275 to 525 °C": "no growth of CuAl2, with solid C favoured", "550 °C": "no growth of CuAl2, with solid AlN favoured", "575 to 650 °C": "no growth of CuAl2, with solid Al2O3 favoured"}, "°C": [100, 150, 200, 250, 300, 350, 400], "Cu in a cycle": [0, 0, 0, 0, 0, 0, 0], "Al in a cycle": [0, 0, 0, 0, 0, 0, 0], "Cu from the precursor alone, with no sink for its carbon": [0, 0, 0, 0, 0, 0, 0], "Cu from the precursor alone, if its residues can form solids, and its carbon graphite, with no barrier": [0, 0, 0, 0, 0, 0, 0], "C left in broken ligands by its first dose": [0, 0, 0, 0, 0, 0, 0.0075], "at_400_°C_where_the_cycles_give_no_growth": {"left_on_each_nm2": {"O*": 11, "Al(dmap)*": 2.5, "Cu*": 1.1, "Al*": 0.95}, "most_limiting_step": "The face is still slowly filling with O, of which the doses remove less than they bring."}}, "rev-vdW-DF2, if every adsorbate crowds every other": {"50 to 475 °C": "no growth of CuAl2, with solid Al2O3 favoured; the co-reactant by itself, from the clean face, goes on depositing its own metal", "500 to 650 °C": "no growth of CuAl2, with solid AlN favoured; the co-reactant by itself, from the clean face, goes on depositing its own metal"}}, "one_simulated_cycle": {"about": "Cycle 100 of rev-vdW-DF2's simulation at 400 °C, on each nm². Only the largest amounts are given.", "doses": [{"dose": "Cu(dmap)2", "gases_given_off_less_taken_up": {}, "left_after_its_purge": {"O*": 16, "Al(dmap)*": 2.5, "Cu*": 0.31, "Al*": 0.27, "N*": 0.07}, "change_in_solids": {}}, {"dose": "Al(CH3CH(CH2)CH3)3", "gases_given_off_less_taken_up": {}, "left_after_its_purge": {"O*": 16, "Al(dmap)*": 2.5, "Cu*": 0.31, "Al*": 0.27, "N*": 0.07}, "change_in_solids": {}}]}, "simulated_window_up_to_400_°C": {"rev-vdW-DF2": "none", "r²SCAN+rVV10": "none", "optB88-vdW": "none", "RPBE": "none", "agreement": "No functional has one.", "rev-vdW-DF2, if every adsorbate crowds every other": "none"}}